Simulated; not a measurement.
{"material": "amorphous SiO₂/largely crystalline HfO₂ with an oxide layer of 50% Ce and 50% Sc", "family": "dipole layers between amorphous silica and largely crystalline hafnia", "design": {"dopant": "Sc", "codopant": "Ce", "share": 50}, "added_cations_1e14_per_cm2": {"Ce": 3.63, "Sc": 3.63}, "method": "Learned potentials made this structure. NEP89 quenched the two films, and PET-MAD relaxed them, and then, with every mass set to 25 u, melted the middle of the stack at 5000 K, held it at 3200 K for 4.5 ps, cooled it to 1400 K in 9 ps and then to 100 K, and relaxed it. r²SCAN at 500 eV (PAW, Γ point, dipole correction) then relaxed it for up to 12 steps, towards 0.12 eV/Å. Atoms tagged 0 stayed where the potentials put them, and those tagged 2 moved as one body. The undoped stacks' and crystalline oxides' values were calculated beforehand in the DFT code, with the same PAW files. A threshold shift is the vacuum step of a blank, which is the same stack with a layer of HfO₂, less this stack's.", "check_against_measurements": "This method missed its check: for six elements, differences between mean shifts were 0.32 V off, where 0.25 was allowed and predicting no change gives 0.44. That supports a large change's direction, and not its size. The other quantities are unchecked. No measured shift was compared for Ce. Measured with Sc alone, in other stacks: −0.05 V for a whole film of its oxide, with fixed charge taken out (Adachi et al., ECS Transactions 11(4), 157, 2007).", "limits": "There is no silicon channel, gate metal or fixed charge, and the layer was put at the interface by hand. The potentials have no explicit long-range electrostatics. PET-MAD's energies favour large dipoles more than r²SCAN's do, so it probably exaggerates differences between layers. The slab's free faces can set its gap. The melt's height is fixed by an assumed volume for each oxide, which the added thickness mostly repeats.", "note": "This is one small glass. Its step scatters from glass to glass by 0.6 to 1.2 V, depending on the layer, so only the mean of many is a prediction. A state's shares are as the DFT code divides it among the atoms, and another division would give other shares.", "zero_of_the_shifts": "The blank only adds HfO₂ to HfO₂, which should shift nothing, yet its vacuum step lies 0.26 ± 0.05 V from that of the stack with no layer, for an unknown cause. So the zero of these shifts is unsure by about that much, and those from the blank were mostly more negative than the measured ones.", "threshold_shift_of_all_cells_V": {"mean": -0.417, "standard_error": 0.062, "cells": 126, "mean_from_the_stack_with_no_layer": -0.152}, "r2SCAN": {"vacuum_step_hafnia_less_silica_eV": -0.279, "slab_gap_eV": 1.315, "highest_filled_state_shares": {"O": 0.93, "Si": 0.0, "Hf": 0.03, "Sc": 0.02, "Ce": 0.01}, "lowest_empty_state_shares": {"O": 0.04, "Si": 0.0, "Hf": 0.0, "Sc": 0.0, "Ce": 0.96}, "threshold_shift_V": -1.543, "largest_force_left_eV_per_angstrom": 0.12, "dopants": {"Ce": {"effective_coordination_number": 4.77, "oxygen_bond_angstrom": 2.215, "share_of_its_oxygens_on_Si": 0.41, "share_of_its_oxygens_on_Hf": 0.41}, "Sc": {"effective_coordination_number": 5.23, "oxygen_bond_angstrom": 2.109, "share_of_its_oxygens_on_Si": 0.24, "share_of_its_oxygens_on_Hf": 0.71}}, "Si_O_Si_bridges": 43, "oxygens_on_one_Si": 10, "O_O_bonds": 0}, "structure_from_the_learned_potentials": {"cell_angstrom": [10.5, 10.5, 29.0], "elements": "O O Si O O O O O O Si Si Si Si O O Si O Si O O O Si Si O O Si O O Si O O O O Si O Si Si O O Si O O O O O O O O Si O O O Si O O O O Si Si Si Si O Si Si O O O O O Si O O Hf O O Hf O Hf Hf O O O Hf Hf O O Hf O Hf O Hf O O O Hf O Hf O O O O O Hf O O O O O O O O O O O O O O O O Hf O O Hf Hf O O O Hf O O Hf Hf O O O Hf O O Hf Hf O Hf Hf Hf Sc Ce Ce O O O O O Ce O O O O O Sc O Sc O Sc Ce O O", "tags": "1100100101001000111011101110101010011110011010010110010101100001001110102121212121212111222222121111122122221112111121111112112222112222122121221111111111111111111111", "positions_angstrom": [[4.891, 2.815, 17.934], [4.511, 8.544, 9.891], [0.344, 5.976, 6.135], [9.718, 9.804, 5.324], [2.944, 4.803, 9.391], [4.152, 6.838, 7.822], [7.251, 0.693, 5.208], [1.137, 2.953, 14.862], [0.529, 8.757, 7.442], [8.672, 0.342, 10.153], [0.458, 9.596, 8.814], [3.5, 6.407, 6.395], [6.406, 5.693, 11.555], [6.832, 5.11, 6.685], [0.654, 3.058, 7.867], [5.507, 4.121, 6.554], [7.16, 0.138, 9.586], [7.132, 10.444, 12.606], [8.184, 5.605, 9.099], [6.113, 8.684, 7.828], [1.522, 2.168, 10.241], [4.465, 4.089, 9.487], [9.183, 5.658, 10.392], [4.323, 5.068, 5.938], [10.321, 0.864, 16.297], [0.78, 7.796, 11.087], [5.838, 5.462, 13.058], [5.189, 3.599, 8.062], [0.375, 2.055, 9.15], [5.562, 2.706, 5.682], [8.025, 5.291, 11.504], [8.28, 10.356, 7.411], [8.511, 0.087, 11.749], [6.818, 10.139, 8.094], [4.544, 0.043, 5.292], [2.765, 2.56, 11.207], [1.769, 5.039, 10.553], [5.856, 10.036, 11.698], [9.528, 9.594, 9.604], [5.759, 1.071, 5.845], [3.595, 9.379, 7.442], [6.336, 7.359, 11.407], [4.133, 2.742, 10.332], [9.48, 6.137, 7.065], [2.246, 4.028, 11.74], [8.721, 3.647, 7.415], [3.735, 7.748, 5.433], [0.114, 4.788, 10.212], [0.486, 8.895, 5.808], [9.385, 1.8, 9.836], [9.766, 7.135, 10.77], [1.92, 6.02, 6.613], [4.563, 8.34, 8.246], [7.317, 3.458, 15.01], [1.916, 9.595, 5.363], [5.511, 5.012, 10.358], [0.292, 7.362, 5.239], [5.165, 8.55, 11.415], [7.746, 1.958, 14.596], [8.717, 0.44, 5.94], [3.476, 9.358, 5.814], [0.119, 4.393, 5.656], [10.071, 3.192, 6.651], [0.268, 1.605, 14.863], [9.642, 1.796, 5.938], [0.574, 0.648, 8.438], [4.363, 8.41, 12.816], [1.35, 8.824, 9.934], [9.319, 8.611, 17.723], [8.234, 5.179, 7.552], [7.443, 9.213, 13.653], [5.866, 0.78, 7.441], [6.664, 5.832, 22.265], [10.093, 3.055, 19.64], [4.915, 6.945, 21.974], [6.422, 6.759, 18.022], [6.662, 4.459, 23.738], [4.894, 4.187, 19.685], [1.416, 3.168, 23.366], [1.512, 5.441, 18.201], [3.166, 4.459, 23.736], [6.676, 0.251, 20.165], [8.415, 8.418, 23.361], [3.159, 6.824, 18.611], [1.418, 9.674, 21.779], [4.732, 7.979, 18.081], [1.304, 4.053, 19.699], [1.527, 7.972, 17.977], [3.164, 5.832, 22.263], [3.164, 9.709, 23.737], [10.165, 0.585, 22.261], [10.165, 4.462, 23.738], [3.165, 2.018, 23.792], [6.665, 7.268, 23.79], [1.416, 9.454, 19.682], [1.416, 4.423, 21.782], [10.245, 6.778, 18.311], [10.244, 0.252, 20.079], [3.168, 9.321, 15.415], [6.866, 8.266, 16.38], [9.793, 3.615, 16.554], [8.413, 4.423, 21.783], [8.415, 3.168, 23.365], [4.279, 1.89, 15.119], [10.165, 2.02, 23.79], [3.164, 7.268, 23.788], [4.915, 1.697, 21.975], [10.165, 7.271, 23.789], [1.593, 2.856, 17.829], [4.729, 5.474, 18.084], [6.399, 5.724, 16.093], [8.413, 9.673, 21.777], [9.734, 9.027, 15.088], [3.134, 3.015, 19.888], [6.554, 5.594, 19.942], [8.374, 5.878, 17.96], [8.414, 6.948, 21.974], [8.245, 0.35, 18.136], [10.175, 5.56, 20.034], [6.581, 1.609, 18.597], [3.121, 0.357, 20.146], [6.469, 2.962, 20.067], [8.257, 9.671, 16.316], [6.664, 0.582, 22.265], [9.318, 1.806, 14.117], [1.329, 0.431, 14.372], [10.164, 9.711, 23.731], [1.416, 8.418, 23.361], [4.914, 9.67, 21.78], [1.416, 1.7, 21.974], [8.637, 9.471, 19.637], [3.19, 1.541, 18.48], [4.916, 4.421, 21.78], [6.666, 2.018, 23.791], [6.665, 9.709, 23.736], [4.915, 8.416, 23.364], [3.161, 8.306, 19.994], [8.414, 1.699, 21.974], [3.164, 0.582, 22.266], [1.202, 4.333, 16.326], [1.414, 6.948, 21.973], [5.018, 9.364, 19.625], [10.164, 5.834, 22.266], [4.916, 3.167, 23.363], [8.299, 4.269, 19.653], [3.631, 0.248, 13.912], [1.224, 9.421, 16.117], [10.469, 6.036, 16.234], [6.839, 1.36, 13.332], [7.384, 0.927, 15.799], [3.196, 5.569, 20.184], [8.264, 6.626, 14.259], [4.954, 3.813, 15.772], [3.162, 4.763, 15.77], [7.938, 2.995, 18.071], [1.822, 0.076, 17.976], [10.267, 8.183, 19.921], [0.552, 8.397, 12.543], [9.277, 8.17, 13.411], [1.841, 6.568, 11.038], [8.536, 5.088, 15.944], [6.877, 8.322, 19.37], [9.759, 2.089, 17.893], [6.221, 7.203, 14.392], [4.908, 0.318, 18.242], [3.044, 1.445, 12.298]]}, "structure_after_r2SCAN": {"cell_angstrom": [10.5, 10.5, 29.0], "elements": "O O Si O O O O O O Si Si Si Si O O Si O Si O O O Si Si O O Si O O Si O O O O Si O Si Si O O Si O O O O O O O O Si O O O Si O O O O Si Si Si Si O Si Si O O O O O Si O O Hf O O Hf O Hf Hf O O O Hf Hf O O Hf O Hf O Hf O O O Hf O Hf O O O O O Hf O O O O O O O O O O O O O O O O Hf O O Hf Hf O O O Hf O O Hf Hf O O O Hf O O Hf Hf O Hf Hf Hf Sc Ce Ce O O O O O Ce O O O O O Sc O Sc O Sc Ce O O", "tags": "1100100101001000111011101110101010011110011010010110010101100001001110102121212121212111222222121111122122221112111121111112112222112222122121221111111111111111111111", "positions_angstrom": [[4.782, 2.658, 17.735], [4.48, 8.481, 9.878], [0.344, 5.976, 6.135], [9.718, 9.804, 5.324], [2.941, 4.795, 9.364], [4.152, 6.838, 7.822], [7.251, 0.693, 5.208], [1.0, 2.825, 14.63], [0.529, 8.757, 7.442], [8.664, 0.332, 10.14], [0.458, 9.596, 8.814], [3.5, 6.407, 6.395], [6.421, 5.63, 11.501], [6.832, 5.11, 6.685], [0.654, 3.058, 7.867], [5.507, 4.121, 6.554], [7.15, 0.157, 9.575], [7.077, 10.38, 12.542], [8.199, 5.635, 9.09], [6.113, 8.684, 7.828], [1.49, 2.187, 10.24], [4.453, 4.07, 9.469], [9.191, 5.636, 10.389], [4.323, 5.068, 5.938], [10.184, 0.703, 16.086], [0.795, 7.782, 11.098], [5.786, 5.4, 12.967], [5.189, 3.599, 8.062], [0.358, 2.054, 9.146], [5.562, 2.706, 5.682], [8.033, 5.208, 11.47], [8.28, 10.356, 7.411], [8.48, 0.017, 11.724], [6.818, 10.139, 8.094], [4.544, 0.043, 5.292], [2.75, 2.559, 11.184], [1.778, 5.033, 10.533], [5.835, 9.94, 11.614], [9.517, 9.584, 9.583], [5.759, 1.071, 5.845], [3.595, 9.379, 7.442], [6.391, 7.294, 11.317], [4.116, 2.725, 10.306], [9.48, 6.137, 7.065], [2.264, 4.034, 11.725], [8.721, 3.647, 7.415], [3.735, 7.748, 5.433], [0.123, 4.79, 10.188], [0.486, 8.895, 5.808], [9.371, 1.791, 9.835], [9.756, 7.112, 10.831], [1.92, 6.02, 6.613], [4.563, 8.34, 8.246], [7.207, 3.39, 14.848], [1.916, 9.595, 5.363], [5.526, 4.973, 10.306], [0.292, 7.362, 5.239], [5.188, 8.447, 11.362], [7.629, 1.883, 14.477], [8.717, 0.44, 5.94], [3.476, 9.358, 5.814], [0.119, 4.393, 5.656], [10.071, 3.192, 6.651], [0.152, 1.464, 14.675], [9.642, 1.796, 5.938], [0.574, 0.648, 8.438], [4.414, 8.254, 12.764], [1.338, 8.813, 9.934], [9.207, 8.473, 17.509], [8.234, 5.179, 7.552], [7.38, 9.178, 13.614], [5.866, 0.78, 7.441], [6.545, 5.649, 22.039], [9.99, 2.895, 19.409], [4.797, 6.763, 21.748], [6.316, 6.589, 17.886], [6.544, 4.276, 23.511], [4.774, 3.999, 19.481], [1.298, 2.986, 23.139], [1.387, 5.295, 17.979], [3.047, 4.276, 23.51], [6.545, 0.082, 19.929], [8.297, 8.236, 23.135], [3.04, 6.655, 18.393], [1.299, 9.491, 21.552], [4.628, 7.801, 17.878], [1.202, 3.893, 19.478], [1.408, 7.821, 17.744], [3.045, 5.649, 22.036], [3.046, 9.526, 23.511], [10.046, 0.403, 22.035], [10.046, 4.279, 23.512], [3.047, 1.836, 23.565], [6.547, 7.085, 23.564], [1.293, 9.288, 19.466], [1.298, 4.24, 21.555], [10.13, 6.622, 18.108], [10.134, 0.081, 19.848], [3.11, 9.237, 15.272], [6.757, 8.185, 16.204], [9.68, 3.481, 16.349], [8.295, 4.241, 21.556], [8.297, 2.985, 23.138], [4.136, 1.805, 15.084], [10.047, 1.837, 23.563], [3.046, 7.085, 23.561], [4.797, 1.514, 21.748], [10.047, 7.088, 23.563], [1.503, 2.721, 17.592], [4.614, 5.284, 17.857], [6.285, 5.636, 15.928], [8.295, 9.49, 21.551], [9.66, 8.871, 14.924], [3.018, 2.827, 19.67], [6.432, 5.427, 19.715], [8.27, 5.738, 17.749], [8.296, 6.765, 21.747], [8.148, 0.205, 17.935], [10.064, 5.389, 19.808], [6.47, 1.446, 18.374], [3.015, 0.173, 19.904], [6.356, 2.788, 19.85], [8.171, 9.57, 16.119], [6.546, 0.4, 22.038], [9.182, 1.678, 13.956], [1.246, 0.31, 14.208], [10.046, 9.529, 23.504], [1.298, 8.236, 23.135], [4.796, 9.487, 21.554], [1.298, 1.517, 21.748], [8.522, 9.307, 19.427], [3.071, 1.375, 18.256], [4.797, 4.238, 21.553], [6.547, 1.835, 23.564], [6.547, 9.526, 23.51], [4.797, 8.233, 23.137], [3.034, 8.125, 19.764], [8.296, 1.516, 21.747], [3.046, 0.4, 22.039], [1.079, 4.2, 16.105], [1.296, 6.765, 21.746], [4.888, 9.212, 19.404], [10.046, 5.651, 22.039], [4.797, 2.984, 23.137], [8.202, 4.097, 19.445], [3.577, 0.202, 13.852], [1.118, 9.253, 15.929], [10.357, 5.903, 16.005], [6.7, 1.294, 13.221], [7.255, 0.867, 15.685], [3.072, 5.386, 19.946], [8.166, 6.564, 14.09], [4.857, 3.767, 15.68], [3.042, 4.674, 15.565], [7.822, 2.847, 17.86], [1.677, -0.068, 17.754], [10.147, 8.008, 19.705], [0.572, 8.37, 12.554], [9.192, 8.068, 13.236], [1.852, 6.558, 11.019], [8.445, 4.986, 15.755], [6.766, 8.16, 19.173], [9.634, 1.932, 17.687], [6.104, 7.155, 14.294], [4.785, 0.155, 18.005], [3.01, 1.416, 12.241]]}, "run_times": ["melt and quench of 2 cells with the learned potential PET-MAD, 64 runs (166 atoms): 2,159 to 4,455 s each on 4 vCPUs (AMD EPYC, Intel Xeon).", "r²SCAN relaxation, 127 runs (166 atoms): 387 to 5,953 s each on 16 vCPUs (AMD EPYC, Intel Xeon).", "HSE06 single point, 4 runs (166 atoms): 468 to 1,099 s each on 16 vCPUs (AMD EPYC, Intel Xeon)."]}